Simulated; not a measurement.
{"formula": "CrAs", "space_group": "P6_3/mmc", "property": "relaxed structure and ground state", "method": {"name": "r²SCAN", "program": "VASP 6.6.1", "in_general": "The crystal is relaxed with density functional theory in VASP, a plane-wave PAW code, using r²SCAN, a meta-GGA functional, with spin. DFT starts from a learned potential's guess (PET-MAD or PET-OMat) where that lies near the starting structure, and from the starting structure too where the guess goes far. A few collinear magnetic orders are tried wherever a moment survives, and the relaxation keeps the starting symmetry unless such an order lowers it. All this is at 0 K, for perfectly ordered crystals, without zero-point energy, spin–orbit coupling, a Hubbard U or long-range dispersion forces. VASP gives the energies, forces and stresses, and our own optimiser moves the atoms and the cell, with the stress corrected for the finite cutoff.", "caveats": ["In our tests r²SCAN made most magnetic metals' net moments too large, a few by over half. A weak moment can be several times too large, and even a large one may not be real.", "r²SCAN puts the magnetic metals Cr, Fe and Co too low in energy beside many of their compounds, so one that has been made can seem unstable, most of all where that element is among its competing phases. In our tests, the formation energies of CoSb, Co₂P, Zr₂Co, HfCo₂, FeGe, FeSi and Cr₃Si lay about 0.1 to 0.2 eV per atom above measured ones, but those of Pt's alloys with Cr or Fe (CrPt₃, FePt, FePt₃ and Fe₃Pt) lay about as far below."]}, "notes": ["r²SCAN puts the magnetic metals Cr, Fe and Co too low in energy beside many of their compounds, so one that has been made can seem unstable, most of all where that element is among its competing phases. In our tests, the formation energies of CoSb, Co₂P, Zr₂Co, HfCo₂, FeGe, FeSi and Cr₃Si lay about 0.1 to 0.2 eV per atom above measured ones, but those of Pt's alloys with Cr or Fe (CrPt₃, FePt, FePt₃ and Fe₃Pt) lay about as far below.", "In our tests r²SCAN made most magnetic metals' net moments too large, a few by over half. A weak moment can be several times too large, and even a large one may not be real."], "structure": {"cell": {"a": 3.758, "c": 5.47}, "sites": [["Cr", "2a", 0, 0, 0], ["As", "2c", "1/3", "2/3", 0.25]], "relaxed_in": "r²SCAN", "starting_structure": "a measured one from the Crystallography Open Database", "before_relaxation": {"space_group": "Pnma", "cell": {"a": 5.741, "b": 3.486, "c": 6.222}, "sites": [["Cr", "4c", 0.01, 0.25, 0.19], ["As", "4c", 0.2, 0.25, 0.58]]}}, "values": {"volume_Å3_per_atom": 16.72, "density_g_per_cm3": 6.3, "formation_energy_eV_per_atom": -0.411, "cohesive_energy_eV_per_atom": 3.57, "band_gap_eV": 0.0, "magnetic_order": "antiferromagnetic", "net_spin_moment_μB_per_formula_unit": 0.0, "largest_atomic_spin_moment_μB": 2.83}, "measured": ["The calculation began from the structure of COD 9008929 (Wyckoff, Crystal Structures, volume 1, 1963)."], "notes_on_the_results": {"notes": ["Relaxed CrAs: space group P6_3/mmc, 4 atoms in the primitive cell, 16.72 Å³ per atom, 6.30 g/cm³", "The crystal began in space group Pnma with 8 atoms in the primitive cell, and ended within 0.03 Å of this higher symmetry.", "Neighbours: Cr has 6 As at 2.56 Å and 2 Cr at 2.74 Å [CrAs₆ octahedron, angles 86 to 94°]. As has 6 Cr at 2.56 Å.", "Formation energy: −0.411 eV per atom, from antiferromagnetic bcc Cr (space group Im-3m) and black As (space group Cmce, not its usual form).", "Magnetism: antiferromagnetic, with no net moment. Spins are opposed in all of the Cr–Cr pairs at 2.74 Å and in none at 3.76 Å. The spins form alternating (001) layers, 2.7 Å apart. The moments within atomic spheres, whose radii are about 0.4 of each atom's shortest bond and so grow with it, are Cr ±2.83 μB.", "This is the lowest state found from 26 collinear starts. On one structure close to the final one, rougher runs with fewer k-points give the states these energies in meV per Cr, by the share of Cr–Cr pairs that are opposed: this order (all at 2.74 Å and none at 3.76 Å), −111; all at 2.74 Å and 2/3 at 3.76 Å, −38; half at 2.74 Å and 2/3 at 3.76 Å, −1.6; parallel, 0. With each relaxed and with the full k-points, this state lies 25 meV per Cr below parallel spins. The list leaves out further states, from +92 up.", "Band gap (r²SCAN): none, so it is a metal. The density of states at the Fermi level, averaged over about 0.1 eV, is 0.32 per eV per atom."]}, "run_times": {"this_calculation": ["VASP, r²SCAN single point, 20 runs (8 atoms, spin-polarised, light settings): from 2.2 min (54 k-points) to 12 min (192 k-points) on 4 vCPUs (Intel Xeon), summing to 3.0 h.", "VASP, r²SCAN single point, 19 runs (spin-polarised): from 1.8 min (8 atoms, 168 k-points, light settings) to 34 min (16 atoms, 192 k-points) on 16 vCPUs, summing to 2.9 h.", "The learned potential PET-OMat, finite-difference Hessian to precondition DFT's relaxation, 22 runs: from 6 s (8 atoms) to 13 s (16 atoms) on 4 vCPUs, summing to 3.4 min.", "VASP, r²SCAN relaxation, 13 runs (spin-polarised): from 5.2 min (8 atoms, 144 k-points, 3 steps) to 54 min (16 atoms, 80 k-points, 7 steps) on 16 vCPUs, summing to 4.5 h.", "VASP, r²SCAN relaxation, 10 runs (spin-polarised): from 9.0 min (8 atoms, 360 k-points, 3 steps) to 52 min (16 atoms, 96 k-points, 3 steps) on 32 vCPUs, summing to 4.7 h.", "VASP, r²SCAN single point with band energies (4 atoms, 1,764 k-points, bands at 467 k-points, spin-polarised): 6.0 min on 32 vCPUs (AMD EPYC).", "Together these used 284 vCPU-hours."]}}